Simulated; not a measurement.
{"formula": "CuSO4·H2O", "space_group": "P-1", "property": "magnetic ground state among collinear orders", "method": {"name": "r²SCAN+U+rVV10 (U = 3 eV on Cu)", "program": "dft", "known_error": "It can choose the wrong order, or give one to a crystal that really has none, and on three antiferromagnets of divalent Cu in our tests, r²SCAN with a U made the strongest coupling 1.3 to 1.9 times the measured one. Its competing phases and elements may have used any of our builds. Put on one zero, their energies agreed within 0.13 meV per atom in nine of ten, but about one magnetic run in fifty ended in another state."}, "notes": ["The moments are spins alone, and a site's is that within a sphere whose radius is about 0.4 of its atom's shortest bond.", "A label such as Cu1 counts that element's sites, in the structure's order.", "In our tests on ten oxides and oxychlorides of divalent Cu, the gap in r²SCAN with a U missed measured ones by 0.4 eV on average, and was from 1.0 too narrow to 0.4 too wide."], "caution": "Some of these results are doubtful; see the notes after them.", "values": {"magnetic_order": "antiferromagnetic", "kind_of_order_is_decided_in_this_method": true, "net_moment_μB_per_formula_unit": 0.0, "site_moments_μB": {"Cu1": [0.76, -0.76], "Cu2": [0.76, -0.76], "O4": [0.04, -0.04], "O5": [0.04, -0.04]}, "list_of_orders": [{"order": "the ground state's order (spins opposed in none of the Cu1–Cu2 pairs at 3.83 Å, all of the Cu1–Cu1 pairs at 5.00 Å and none at 5.15 Å)", "energy_meV_per_magnetic_atom": -1.3}, {"order": "spins opposed in none of the Cu1–Cu2 pairs at 3.83 Å, all of the Cu1–Cu1 pairs at 5.00 Å and all at 5.15 Å", "energy_meV_per_magnetic_atom": -1.1}, {"order": "spins opposed in half of the Cu1–Cu2 pairs at 3.83 Å, all of the Cu1–Cu1 pairs at 5.00 Å and none at 5.15 Å", "energy_meV_per_magnetic_atom": -0.9}, {"order": "spins opposed in all of the Cu1–Cu2 pairs at 3.83 Å, all of the Cu1–Cu1 pairs at 5.00 Å and none at 5.15 Å", "energy_meV_per_magnetic_atom": -0.5}, {"order": "parallel spins", "energy_meV_per_magnetic_atom": 0}]}, "structure": {"cell": {"a": 4.996, "b": 5.151, "c": 7.522, "alpha": 109.89, "beta": 107.7, "gamma": 90.97}, "sites": [["Cu", "1a", 0, 0, 0], ["Cu", "1f", 0.5, 0, 0.5], ["H", "2i", -0.0148, 0.7948, 0.3199], ["H", "2i", 0.1801, 0.6308, 0.207], ["S", "2i", 0.3884, 0.6753, 0.7586], ["O", "2i", 0.1414, 0.822, 0.2719], ["O", "2i", 0.2587, 0.7338, 0.9182], ["O", "2i", 0.2787, 0.3962, 0.6084], ["O", "2i", 0.2975, 0.3162, 0.15], ["O", "2i", 0.3339, 0.8961, 0.6726]], "relaxed_in": "r²SCAN+U+rVV10 (U = 3 eV on Cu)", "starting_structure": "a calculated one from the Alexandria database"}, "ground_state": {"method": "r²SCAN+U+rVV10", "program": "dft", "energy_above_hull_meV_per_atom": 0}, "notes_on_the_results": {"notes": ["By their coarse meshes of k-points, the list's energies can be several meV off.", "Spins are parallel out to 3.83 Å, and opposed in all of the Cu1–Cu1 pairs at 5.00 Å and in all of the Cu2–Cu2 pairs at 5.00 Å. The spins form alternating (1 0 −1) layers, 4.6 Å apart.", "This is the lowest state found from 13 collinear starts. The list's distances and energies, per Cu, are from rougher runs with fewer k-points, on the structure relaxed from parallel spins. With the full k-points, and relaxed only where that promised a gain, this state lies 1.2 meV per Cu below parallel spins. Relaxing this order promised next to no gain, so its structure is the one to which the parallel start relaxed. The list leaves out further states, from −0.8 up.", "The electrons with a U may settle in several states, and this is the lowest that a search found in this cell."]}}